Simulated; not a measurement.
{"film": "amorphous In–W–Zn oxide (In:W:Zn = 3:1:2)", "defect": "a proton", "series": "Protons in whole cells of amorphous oxides, from film to film", "method": "Plane-wave PAW DFT in our DFT code, at the one k-point (¼, ¼, ¼) and at the film's own fixed lattice. r²SCAN found the structures, with the middle of a smooth cutoff at 330 eV in the searches and then at 540 eV. HSE06, DD-PBE0 and HISS are single points at those structures, at 510 eV. DD-PBE0 has 1/ε∞ = 0.254 of exact exchange, by the film's calculated ε∞, and HISS is a double range-separated hybrid. An even number of electrons was relaxed without spin, and then tested for a lower magnetic state in r²SCAN, but in the hybrids' single points only where W has about a fifth or more of r²SCAN's highest filled level. \"HSE06, relaxed\" has each structure converged again in HSE06. The search alone was at the k-point (½, ½, ½). A site is named by the metals about its O in the perfect film. The proton was relaxed from three starts on every O, and from more on the lower ones, with no anneal of the film. The hydride was relaxed in holes throughout the cell, and again about the lowest. No search was made for single electrons on one or two W ions, which r²SCAN may not hold. A minimum or a hop wasn't kept if its atoms that move over 0.5 Å are 20 or more, and form a chain across the cell, and so join their own images. A glass can relax for good when it's disturbed. So at low or limiting minima the defect was undone and the film relaxed, and any gain of over 0.05 eV was added back there, and at each minimum that is nearer to that film than to the first. That test can miss a gain, so a low site may still owe some of its depth to one. It can also find a gain that a form hadn't taken, which puts that form too high. At −1, H was also searched throughout the cell as a hydroxyl beside two electrons that metals trap, mostly by drawing two metals together as the O between them made way, or by making room for a lone pair on any Sn, Sb or Ge. That search was at (¼, ¼, ¼), and passed over any form whose undoing left the glass itself lower. Each such form has its own correction for images. It had no hops, so how fast it arises is unknown. The table's energies are r²SCAN single points at 540 eV on the search's structures. An O's lowest minimum may also be one that the search for hops came upon, and the low sites were searched hardest. The cell's lowest were relaxed again at 540 eV. A formation energy has the Fermi level at the same method's conduction edge, with the atoms at rest, counts O from ½O₂ and H from ½H₂, and has Kumagai and Oba's correction for a charge's images, as the mean over the cell's converged structures at that charge. The level is the Fermi level at which the lowest forms that were found at the two charges tie, wherever they lie in the cell. It's counted from that edge, so one in the gap is negative. Lengths, charges and harmonic wavenumbers are r²SCAN's. A metal counts as bonded to O and to H within 2.65 and 2.45 Å for In, 2.55 and 2.25 Å for W and 2.5 and 2.25 Å for Zn. A bond to O is broken or made if it passes that by 0.15 Å on both sides.", "film's_making": "The film is modelled by 6 cubic and periodic cells of 155 atoms, with no surface and no hydrogen of their own. They're fully oxidised (In at +3, W at +6, Zn at +2), so no cation dopes them, and they have no carriers. A learned potential cooled each from a melt, at 30 K/ps from 1,900 to 700 K, at no pressure. Its cations began mixed at random, and cells so small can't show whether they would separate. r²SCAN relaxed the cells to zero pressure, though a cube keeps a shear stress, mostly of 1 to 2 GPa, and aged them: it put a vacancy (neutral, and +2) or a proton at each O, or a hydride beside each metal atom, relaxed, undid that and relaxed again, and kept forms that were over 0.04 eV lower with no O–O or metal–metal bond. A wider search can still find lower ones. A sputtered or ALD film isn't made so, and its structure may differ.", "known_errors": "The following tests are of the same methods in amorphous In–Ga–Zn oxides, and not in this film. In six cells of different compositions, r²SCAN's search for the proton went on with more starts at every O and about 70% more hops, which lowered the lowest site in one, by 0.06 eV. An anneal by a learned potential, of 32 ps at up to 900 K, then led to a deeper site in two, by 0.12 and 0.18 eV (9 and 15% of the long-range barrier), or in all six, by up to 0.5, if changes that span the cell count. None of those cells was of lowered density. Some of a site's depth in a hybrid may be a gain of the film's that r²SCAN lacks. The remaining tests were of defects at single sites in such films. Forms in five compositions were relaxed again in cells eight times as large, in r²SCAN at the lower cutoff and with no new search. Some bare vacancies then gave their electrons to the band, and fell by 0.4 to 1.5 eV (30% of r²SCAN's gap or more), so the small cell can hold forms that a film wouldn't. They were all three neutral ones whose filled level lay within 0.3 eV of the conduction edge, three of 13 from there to 0.7, and seven of nine at +1 within 0.6, but none of 13 deeper forms. With electrons kept at the defect, 39 levels moved by 0.05 eV (root mean square; 4% of that gap), and 81 formation energies by 0.06, but 20 others, in which more than five atoms move over 0.5 Å, by 0.18 (15%). At the same structures, 16 r²SCAN levels differed in VASP by 0.04 eV, and 40 formation energies by 0.07 (root mean squares; 3 and 5% of the gap). From each method's conduction edge, 29 levels lay on average 0.57 eV higher in r²SCAN than in the RPA with G₀W₀'s edge, and 0.40 higher in HSE06 (19 and 14% of G₀W₀'s gap). DD-PBE0's and HISS's differed from the RPA's by 2 and 5% of it (root mean squares), though their gaps are 17% wider. Those tests were made before the hydroxyl was searched at −1. With about twice the starts its energy stayed within 0.05 eV at 17 of 24 sites, fell at six, by up to 0.3 eV (about 25% of r²SCAN's gap), and rose at one, by 0.4. A site then also starts from the whole cell's other minima, which lowered about one in eight, by a median of 0.3 eV and up to 1.2. Others may be missed by as much. In cells eight times as large, 20 forms with two electrons trapped beside one H were relaxed again too. Five of the nine whose filled level lay over r²SCAN's conduction edge or within 0.3 eV of it gave them to the band, but none of 11 deeper ones. With their electrons kept, their levels moved by 0.05 eV (root mean square; 3% of r²SCAN's gap). With the hydroxyl, 13 r²SCAN levels differed in VASP by 0.02 eV (2% of the gap), and 11 lay on average 0.57 eV over the RPA's, HSE06's 0.36 over, DD-PBE0's 0.04 under and HISS's 0.06 over (19, 12, 1 and 2% of G₀W₀'s gap). The correction for images puts its whole charge at the H, which by a model of two point charges lowers its level by about 0.02 eV.", "lab_check": "Nothing that this method gives for defects in this film has been checked against measurements. Against six measured amorphous oxides with Sn or Mg, HSE06's gaps were on average 31% too narrow, and HISS's and DD-PBE0's 12 and 15% off (root mean squares). What follows is of the same method in oxides of In, Ga and Zn alone. We found no measured thermodynamic level or formation energy of this defect in an amorphous film, so those and their trends with composition are unchecked. r²SCAN and HSE06 make H a shallow donor in crystalline ZnO, In₂O₃ and β-Ga₂O₃, as H or muonium is observed to be, while DD-PBE0 and HISS put its (+1/−1) level 0.3 eV under β-Ga₂O₃'s conduction edge. In dense amorphous InGaZnO₄ each method makes the lowest H⁺ stabler than the lowest H⁻ up to the conduction edge, in all eight cells, and in HSE06 no neutral atom was stable at any of 58 sites, as measured carriers and muons imply. A hydroxyl beside two trapped electrons, which was searched after that check, is stabler than the cell's lowest H⁺ at the edge in one of them in DD-PBE0 and HISS, and in none in r²SCAN or HSE06. With no bar set, H⁻'s filled level there (at the 50 or so sites where it stood out from the valence band) was on average 27% shallower in HSE06 than a measured state that grows with H but may be OH's, and 3 to 6% deeper in HISS and DD-PBE0. Five of hydrogen's harmonic wavenumbers in crystalline ZnO and In₂O₃ were 5.3% from measured ones in r²SCAN (root mean square, with the stretches' anharmonicity taken out), which just misses our bar of 5%. HSE06's gap of amorphous InGaZnO₄ is 21% under measured ones, and DD-PBE0's and HISS's are 8 to 9% over.", "cell": {"name": "cell 1", "atoms": "In30 W10 Zn20 O95", "side_Å": 12.83, "film's_density_g/cm³": 6.67, "defects_per_cm³": "5e+20"}, "table_in_r²SCAN": {"columns": "the O and its metals; and at its lowest minimum, H's distances to that O and to the next in Å, the furthest move of an atom of the film in Å, and the energy. Energies are in eV, over the table's lowest.", "rows": ["60 In2Zn 0.983 1.83 0.4 0.83", "61 In3Zn 0.973 2.27 0.8 0.73", "63 WZn2 0.968 2.39 0.3 1.21", "64 In3 0.977 1.98 0.3 0.33", "65 In2Zn2 0.981 1.79 1.1 0.59", "67 In2Zn 0.969 2.61 1.1 0.55", "68 InW 1.028 1.52 0.2 0.74", "69 W2 0.991 1.93 0.7 1.66", "70 InW 1.047 1.45 0.3 1.44", "71 InW2 0.969 2.29 0.4 1.62", "72 In2W 0.969 2.10 0.3 0.00", "73 In3 0.980 1.79 0.6 0.89", "74 In2Zn 0.970 2.15 0.7 0.20", "75 InW 0.973 2.67 0.3 1.89", "76 In3 0.968 2.46 0.4 0.32", "77 In2WZn 0.975 2.20 0.6 1.08", "78 InW 0.996 1.60 0.3 1.26", "79 InZn3 0.978 2.18 1.0 1.21", "80 In2Zn2 0.985 1.73 1.0 0.54", "81 In2Zn2 1.023 1.49 0.8 0.05", "82 In2W 0.971 2.09 0.5 1.55", "84 WZn 0.970 2.25 0.7 1.15", "85 InW 0.995 1.76 0.5 1.72", "86 In3 0.976 2.00 0.2 0.55", "87 In2Zn2 0.984 1.89 1.2 0.60", "88 InW 0.971 1.95 1.2 1.04", "89 WZn2 1.006 1.54 0.2 1.30", "91 InW 0.976 2.12 0.7 0.41", "92 InZn3 0.990 1.73 0.4 0.84", "93 InWZn 0.972 1.92 1.1 1.00", "94 In3Zn 0.989 1.79 1.1 0.49", "95 In2W 0.973 2.07 0.3 1.72", "96 In3Zn 0.988 1.90 0.5 0.95", "97 In2Zn 0.969 2.28 0.4 0.39", "98 In2Zn 0.971 1.99 1.1 0.30", "99 In4 1.017 1.65 0.6 0.82", "100 In3Zn 0.977 1.93 0.6 0.82", "101 In2Zn 0.985 1.72 0.4 0.44", "102 InWZn 0.977 2.08 0.4 1.51", "103 In2W 0.972 2.09 0.4 1.04", "104 In3 0.971 2.24 0.4 1.00", "105 In3Zn 0.978 1.89 0.7 0.82", "107 In2Zn2 0.973 1.97 0.6 1.20", "108 In2Zn2 0.972 2.03 1.2 0.24", "109 InWZn 0.979 1.89 1.0 0.98", "110 In2Zn2 0.984 1.82 1.7 0.19", "111 In3Zn 0.976 2.08 0.6 0.59", "112 InWZn2 1.007 1.63 0.4 0.88", "113 WZn 1.038 1.46 0.3 1.40", "114 In3Zn 0.976 1.91 0.8 0.74", "115 InWZn 0.984 1.95 0.6 1.41", "116 InW 0.979 1.80 1.0 1.21", "118 In2Zn 0.975 2.01 0.2 0.24", "119 In2Zn2 1.001 1.70 1.8 0.28", "121 In3 0.971 2.40 0.3 0.26", "122 WZn 0.978 2.52 0.5 1.92", "123 In2WZn 0.986 1.77 0.5 0.47", "125 InWZn 0.983 1.87 1.0 0.83", "126 In3 0.974 2.24 0.3 0.48", "127 In3Zn 0.969 1.88 0.4 0.80", "128 In3Zn 0.989 1.64 1.3 0.53", "129 In2W 0.981 1.80 1.0 0.91", "130 In2W 1.013 1.68 0.6 1.15", "131 In3Zn 0.981 1.87 0.6 0.43", "132 In3Zn 0.980 1.92 1.2 0.43", "133 In2WZn 0.979 1.75 0.5 0.98", "134 In2W 0.973 2.00 0.7 1.51", "135 In2W 0.967 2.29 0.2 0.32", "136 In3Zn 0.986 2.04 0.9 1.11", "137 In2W 0.971 2.60 0.4 0.87", "138 In2Zn2 0.981 1.75 1.1 0.57", "139 InW 0.995 1.66 0.4 0.87", "140 In3 0.974 1.95 0.3 0.66", "141 InZn3 1.025 1.52 0.8 0.90", "142 InZn2 0.970 1.96 0.4 0.37", "143 In2Zn2 0.976 2.47 0.7 0.93", "144 WZn 0.990 1.86 0.4 1.26", "145 WZn 0.983 1.70 0.5 0.66", "146 InZn2 0.976 2.14 0.2 0.48", "147 WZn2 1.022 1.49 1.3 0.28", "148 InWZn 0.965 2.69 0.7 0.27", "149 InZn3 0.969 2.31 0.9 0.56", "150 In2Zn 0.969 2.62 0.5 0.40", "151 WZn 0.970 2.49 1.2 1.69", "152 W2Zn 1.015 1.64 0.7 1.48", "153 In4 0.989 1.73 0.8 0.64", "154 In3Zn 0.968 2.45 0.6 0.67"], "mean_eV": 0.83, "standard_deviation_eV": 0.46, "mean_by_metals_eV": {"In2Zn": "0.42 at 8 sites", "In2Zn2": "0.52 at 10 sites", "In3": "0.56 at 8 sites", "In3Zn": "0.70 at 13 sites", "In2WZn": "0.84 at 3 sites", "InZn3": "0.88 at 4 sites", "WZn2": "0.93 at 3 sites", "InWZn": "1.00 at 6 sites", "In2W": "1.01 at 9 sites", "InW": "1.18 at 9 sites", "WZn": "1.35 at 6 sites"}}, "O_on_which_no_minimum_was_kept": {"InW": 3, "InWZn": 2, "InW2Zn": 1, "In2W": 1, "WZn": 1}, "cell's_gap_eV": {"r²SCAN": 1.93, "HSE06": 3.01, "DD-PBE0": 3.77, "HISS": 3.9, "HSE06, relaxed": 3.03}, "lowest_at_charge_+1": [{"site": "O 72 (In2W)", "its_metals_in_the_perfect_film_(and_how_many_O_each_has)": "W at 2.08 Å (6 O), In at 2.11 Å (5 O), In at 2.13 Å (5 O)", "hydrogen_is": "a hydroxyl", "hydrogen": [{"nearest_O_Å": 0.968, "next_O_Å": 2.11, "between_those_O_Å": 2.76, "nearest_O's_metals": "In at 2.22 Å (5 O), In at 2.32 Å (5 O), W at 2.32 Å (6 O)", "Bader_charge_e": 0.6}], "H's_wavenumbers_cm⁻¹": [3706, 924, 659], "film's_change": {"furthest_move": "O by 0.27 Å", "bonds_made": "1 In–O"}, "atoms_within_3.5_Å_xyz": "H 0.00 0.00 0.00; O 0.87 -0.35 0.24; O -1.51 0.44 1.40; O 0.24 2.31 -0.30; In 0.39 -2.27 1.26; In 2.21 1.54 0.17; O 0.79 -2.25 -1.72; O 1.87 0.23 -2.26; W 2.34 -1.28 -1.30; O -2.42 1.50 -1.15; O -1.72 -2.35 0.97; W -1.15 2.73 -1.32; O 0.61 1.92 2.56; W -1.13 1.71 2.60; O 2.52 -2.34 0.37; O 3.49 -0.10 -0.23", "formation_energy_eV": {"r²SCAN": -0.73, "HSE06": -0.51, "DD-PBE0": -0.17, "HISS": -0.18, "HSE06, relaxed": -0.49}}, {"site": "O 81 (In2Zn2)", "its_metals_in_the_perfect_film_(and_how_many_O_each_has)": "In at 2.06 Å (5 O), In at 2.07 Å (4 O), Zn at 2.09 Å (4 O), Zn at 2.26 Å (5 O)", "hydrogen_is": "a hydroxyl", "hydrogen": [{"nearest_O_Å": 1.023, "next_O_Å": 1.49, "between_those_O_Å": 2.51, "nearest_O's_metals": "In at 2.12 Å (5 O), In at 2.14 Å (6 O)", "Bader_charge_e": 0.62}], "H's_wavenumbers_cm⁻¹": [2567, 1357, 1003], "film's_change": {"furthest_move": "Zn by 0.76 Å", "move_over_0.5_Å": "1 Zn, 1 In and 1 O", "bonds_broken": "2 Zn–O", "bonds_made": "1 In–O and 1 Zn–O"}, "atoms_within_3.5_Å_xyz": "H 0.00 0.00 0.00; O -0.94 -0.34 -0.21; O 1.40 0.40 0.30; Zn 0.60 1.05 1.89; In -0.41 -1.52 -1.92; In -1.98 -0.79 1.58; Zn 2.26 -1.36 0.32; O -0.28 -0.43 2.89; O 1.56 -2.14 -1.34; O -0.86 2.36 1.59; O 1.16 0.40 -2.75; In -0.84 1.48 -2.52; In 2.30 1.67 -1.14; O 0.53 2.80 -1.52; Zn -2.58 2.07 0.76; O -2.26 2.24 -1.20; O -1.81 -0.29 -2.95", "formation_energy_eV": {"r²SCAN": -0.68, "HSE06": -0.46, "DD-PBE0": -0.12, "HISS": -0.12, "HSE06, relaxed": -0.43}}, {"site": "O 81 (In2Zn2)", "its_metals_in_the_perfect_film_(and_how_many_O_each_has)": "In at 2.06 Å (5 O), In at 2.07 Å (4 O), Zn at 2.09 Å (4 O), Zn at 2.26 Å (5 O)", "hydrogen_is": "a hydroxyl", "hydrogen": [{"nearest_O_Å": 0.977, "next_O_Å": 1.96, "between_those_O_Å": 2.81, "nearest_O's_metals": "In at 2.10 Å (5 O), In at 2.18 Å (6 O)", "Bader_charge_e": 0.6}], "H's_wavenumbers_cm⁻¹": [3504, 1149, 552], "film's_change": {"furthest_move": "In by 0.58 Å", "move_over_0.5_Å": "1 In and 1 Zn", "bonds_broken": "2 Zn–O", "bonds_made": "1 In–O and 1 Zn–O"}, "atoms_within_3.5_Å_xyz": "H 0.00 0.00 0.00; O 0.64 -0.58 0.46; O -0.34 1.86 -0.53; O 0.22 -0.45 -2.27; In -0.16 -1.01 2.35; Zn -0.64 2.01 1.48; In 1.63 -1.62 -1.18; In 1.14 1.36 -1.96; O -1.59 0.44 2.25; O 1.12 2.18 2.22; Zn 2.42 0.74 2.31; O 3.39 0.17 0.84", "formation_energy_eV": {"r²SCAN": -0.61, "HSE06": -0.4, "DD-PBE0": -0.07, "HISS": -0.14, "HSE06, relaxed": -0.37}}], "lowest_H⁻_at_charge_−1,_from_175_starts": [{"hydrogen_is": "H on metal", "hydrogen": [{"nearest_O_Å": 2.622, "its_metals": "In at 1.73 Å (4 O)", "Bader_charge_e": -0.34}], "H's_wavenumbers_cm⁻¹": [1757, 588, 458], "film's_change": {"furthest_move": "In by 1.10 Å", "move_over_0.5_Å": "1 In, 2 O and 1 Zn", "bonds_broken": "2 In–O and 1 Zn–O", "bonds_made": "1 In–O and 1 Zn–O"}, "atoms_within_3.5_Å_xyz": "H 0.00 0.00 0.00; In 1.55 -0.03 0.77; O -1.95 -1.45 0.99; O -1.60 -0.25 -2.09; O 0.37 -2.25 -1.48; O 1.18 1.91 1.63; In -0.64 2.71 0.92; O 0.66 -2.55 1.41; O 3.08 0.87 -0.32; W -1.04 -1.88 -2.47; Zn -2.85 1.04 -1.44; O -2.25 1.53 2.01; W -1.06 -2.91 1.48", "formation_energy_eV": {"r²SCAN": 0.29, "HSE06": 0.24, "DD-PBE0": -0.11, "HISS": 0.05, "HSE06, relaxed": 0.22}}, {"hydrogen_is": "H on metal", "hydrogen": [{"nearest_O_Å": 2.171, "its_metals": "In at 1.71 Å (5 O), W at 2.04 Å (5 O)", "Bader_charge_e": -0.39}], "H's_wavenumbers_cm⁻¹": [1930, 932, 457], "film's_change": {"furthest_move": "O by 0.82 Å", "move_over_0.5_Å": "2 O", "bonds_broken": "1 In–O", "bonds_made": "1 Zn–O"}, "atoms_within_3.5_Å_xyz": "H 0.00 0.00 0.00; In 0.16 -0.02 -1.71; W -1.01 -1.11 1.38; O -0.73 0.56 1.97; O -1.16 -2.17 -0.21; O -0.11 2.41 -0.92; O 0.53 -1.79 1.89; O 2.35 0.64 -1.20; O -2.83 -0.11 0.32; O -1.65 -0.49 -2.70; Zn -2.78 1.82 0.10; O 1.36 -1.25 -2.82; O 2.52 -2.40 -0.06", "formation_energy_eV": {"r²SCAN": 0.41, "HSE06": 0.17, "DD-PBE0": -0.19, "HISS": -0.36, "HSE06, relaxed": 0.13}}], "level_(+1/−1)_with_H⁻_alone_at_−1,_from_the_conduction_edge_eV": {"r²SCAN": 0.51, "HSE06": 0.34, "DD-PBE0": -0.01, "HISS": -0.09, "HSE06, relaxed": 0.31}, "methods_agree_on_its_sign": false, "lowest_hydroxyls_beside_two_trapped_electrons_at_charge_−1,_from_316_starts": [{"hydrogen_is": "a hydroxyl", "hydrogen": [{"nearest_O_Å": 0.975, "next_O_Å": 1.81, "between_those_O_Å": 2.66, "nearest_O's_metals": "Zn at 2.07 Å (5 O), Zn at 2.13 Å (4 O), In at 2.14 Å (5 O)", "Bader_charge_e": 0.62}], "trapped_electrons": {"of_the_highest_filled_level": "In with 2 O has 42% (and gains 1.09 e)"}, "H's_wavenumbers_cm⁻¹": [3538, 944, 716], "film's_change": {"furthest_move": "In by 2.60 Å", "move_over_0.5_Å": "1 In", "bonds_broken": "4 In–O", "bonds_made": "1 In–O"}, "atoms_within_3.5_Å_xyz": "H 0.00 0.00 0.00; O 0.32 0.76 -0.52; O 0.30 -1.75 0.35; In 1.44 -0.09 -2.13; Zn 1.85 1.73 0.60; Zn -0.72 2.51 -0.17; O -0.47 -0.59 2.65; O -2.10 1.64 0.84; O 1.86 0.87 2.27; W 0.00 -2.22 2.10; O 0.43 -1.85 -2.51; In -0.64 -2.95 -1.09; O -2.11 -2.20 1.27; O 2.92 1.34 -0.96", "formation_energy_eV": {"r²SCAN": -0.28, "HSE06": -0.45, "DD-PBE0": -0.78, "HISS": -0.53, "HSE06, relaxed": -0.49}, "notes": ["The film doesn't go back once this form is undone, but in r²SCAN stays 1.81 eV over where it began, which could hide a gain of its own."]}, {"hydrogen_is": "a hydroxyl", "hydrogen": [{"nearest_O_Å": 0.998, "next_O_Å": 1.72, "between_those_O_Å": 2.7, "nearest_O's_metals": "Zn at 2.10 Å (4 O), In at 2.19 Å (5 O), In at 2.28 Å (4 O)", "Bader_charge_e": 0.61}], "trapped_electrons": {"of_the_highest_filled_level": "In with 4 O has 41% (and gains 0.95 e), In with 5 O has 4% (and gains 0.13 e)", "closest_of_those_metals": "In–In at 3.20 Å, against 4.05 in the perfect film"}, "H's_wavenumbers_cm⁻¹": [3060, 1187, 956], "film's_change": {"furthest_move": "In by 1.43 Å", "move_over_0.5_Å": "1 In, 1 Zn and 2 O", "bonds_broken": "1 In–O and 2 Zn–O", "bonds_made": "1 In–O and 1 Zn–O"}, "atoms_within_3.5_Å_xyz": "H 0.00 0.00 0.00; O 0.27 -0.78 0.56; O -0.12 1.51 -0.82; Zn 1.78 -0.04 1.82; In 1.53 -1.90 -0.83; O 0.48 -0.93 -2.41; Zn -0.67 1.88 1.72; In -1.58 -1.50 1.69; In 1.30 0.96 -2.31; O 1.20 1.83 1.96; O 2.98 -0.48 0.32; Zn 1.42 2.79 0.20; In -2.03 2.17 -1.27; O -1.57 0.49 2.82", "formation_energy_eV": {"r²SCAN": -0.03, "HSE06": -0.15, "DD-PBE0": -0.48, "HISS": -0.19, "HSE06, relaxed": -0.17}, "notes": ["The film doesn't go back once this form is undone, but in r²SCAN stays 0.26 eV over where it began, which could hide a gain of its own."]}, {"hydrogen_is": "a hydroxyl", "hydrogen": [{"nearest_O_Å": 0.987, "next_O_Å": 1.82, "between_those_O_Å": 2.8, "nearest_O's_metals": "In at 2.13 Å (6 O), In at 2.13 Å (6 O)", "Bader_charge_e": 0.61}], "trapped_electrons": {"of_the_highest_filled_level": "In with 3 O has 39% (and gains 1.03 e)"}, "H's_wavenumbers_cm⁻¹": [3297, 1152, 764], "film's_change": {"furthest_move": "In by 1.51 Å", "move_over_0.5_Å": "1 In, 4 O and 1 W", "bonds_broken": "6 In–O", "bonds_made": "2 In–O, 1 W–O and 1 Zn–O"}, "atoms_within_3.5_Å_xyz": "H 0.00 0.00 0.00; O -0.95 0.19 -0.19; O 1.80 -0.24 0.18; In -1.12 -0.06 -2.30; In -2.20 -0.61 1.33; In 1.62 0.70 2.12; O -0.63 -1.30 2.58; O 1.16 -0.30 -2.72; O 1.33 2.55 -0.80; In 2.48 0.94 -1.43; In 2.51 -2.12 0.69; O -1.99 -2.65 0.61; O -1.05 -2.22 -2.48", "formation_energy_eV": {"r²SCAN": 0.14, "HSE06": -0.19, "DD-PBE0": -0.54, "HISS": -0.55, "HSE06, relaxed": -0.21}}], "that_level_with_the_lower_of_H⁻_and_a_hydroxyl_beside_two_trapped_electrons_eV": {"r²SCAN": 0.22, "HSE06": 0.03, "DD-PBE0": -0.31, "HISS": -0.19, "HSE06, relaxed": 0.0}, "methods_agree_on_that_one's_sign": false, "notes": ["The defect was undone at 53 minima of charge +1, and the film gained under 0.05 eV at each."], "run_times": ["rough r²SCAN relaxations of a search, in our DFT code, 163 runs (155 to 156 atoms): 127 to 3,876 s each on 4 vCPUs (AMD EPYC, Intel Xeon).", "r²SCAN single points at the search's sites, with the search for lower states, in our DFT code, 4 runs (156 atoms): 82 to 145 s each on one H100.", "r²SCAN relaxation and single point, in our DFT code, 17 runs (155 to 156 atoms): 217 to 1,598 s each on 8 vCPUs (AMD EPYC, Intel Xeon).", "single points in HSE06, DD-PBE0, HISS, with the search for lower states, in our DFT code, 22 runs (155 to 156 atoms): 45 to 79 s each on one H100.", "HSE06 relaxation and single point, in our DFT code, 15 runs (155 to 156 atoms): 23 to 47 s each on one H100.", "single points in r²SCAN, HSE06, DD-PBE0, HISS, with the search for lower states, in our DFT code (155 atoms): 127 s on one H100.", "single points in HSE06, with the search for lower states, in our DFT code (155 atoms): 38 s on one H100.", "the whole cell's rough r²SCAN force constants, by finite differences, in our DFT code, 14 runs (156 atoms): 110 to 151 s each on one H100.", "r²SCAN saddle search and single point, in our DFT code, 7 runs (156 atoms): 309 to 1,120 s each on 8 vCPUs (AMD EPYC, Intel Xeon).", "HSE06 saddle search and single point, in our DFT code, 7 runs (156 atoms): 39 to 74 s each on one H100.", "the molecule H₂ in each method, in our DFT code (2 atoms): 42 s on one H200.", "r²SCAN force constants by finite differences, in our DFT code, 12 runs (156 atoms): 180 to 1,460 s each on 8 vCPUs (AMD EPYC, Intel Xeon)."]}